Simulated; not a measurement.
{"formula": "NaLaCo4P4", "space_group": "P4/mmm", "property": "Bader charges", "method": {"name": "r²SCAN, with Bader's analysis of the density", "program": "our DFT code", "known_error": "In our tests on over 100 crystals, our DFT code's and VASP's mean charges of an element differed by 0.01 e in the median, and by about 0.3 e at most, in perchlorates, where our DFT code's match a calculation with all the electrons."}, "notes": ["Sites are numbered by element in the order of the structure's list, and are given only where an element's atoms differ by 0.05 e or more.", "A Bader charge is not an oxidation state: in a salt it's usually smaller, and in an alloy it also counts how the atoms share the space.", "Our own script averages the atoms' charges, and gives any maximum of the density on a bond between two like atoms of a non-metal or metalloid to those atoms.", "Electrons between the atoms, as in an electride, count as an atom's unless the density has a maximum there.", "The remaining notes are on the crystal's structure and ground state.", "r²SCAN puts the magnetic metals Cr, Fe and Co too low in energy beside many of their compounds, so one that has been made can seem unstable, most of all where that element is among its competing phases.", "r²SCAN can give a metal moments that are too large, or that the real one lacks, and can choose the wrong order."], "caution": "The crystal's structure or ground state is in some doubt; see the notes after the results.", "structure": {"cell": {"a": 3.775, "c": 10.278}, "sites": [["Na", "1a", 0, 0, 0], ["La", "1d", 0.5, 0.5, 0.5], ["Co", "4i", 0, 0.5, 0.228], ["P", "2g", 0, 0, 0.3368], ["P", "2h", 0.5, 0.5, 0.1178]], "relaxed_in": "r²SCAN", "starting_structure": "a calculated one, made by putting other elements into a structure from the Materials Project or the Crystallography Open Database and relaxing it with the learned potential PET-OMat"}, "values": {"mean_charges_e": {"Na": 0.83, "La": 1.53, "Co": 0.11, "P": -0.7}, "charges_of_unlike_sites_e": {"P1": -0.87, "P2": -0.53}, "mean_basin_volumes_Å3": {"Na": 7.5, "La": 21.0, "Co": 11.6, "P": 17.9}}, "ground_state": {"method": "r²SCAN", "program": "our DFT code", "energy_above_hull_meV_per_atom": 8, "magnetic_order": "ferromagnetic", "kind_of_order_is_decided_in_this_method": false}, "notes_on_the_results": {"notes": ["The remaining notes are on the crystal's structure and ground state.", "The magnetic order is undecided, since the lowest states are too close to rank with confidence."]}, "run_times": {"this_property": ["Our DFT code, r²SCAN single point with Bader charges (10 atoms, 784 k-points, spin-polarised): 30 s on 16 vCPUs (Intel Xeon)."]}}